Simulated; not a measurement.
{"property": "migration barrier of a dopant or an impurity", "host": "La2O3", "host_structure": "hexagonal", "guest": "Ge", "defect": "interstitial Ge", "charge": 4, "unpaired_electrons": 0, "choice_of_charge": "A rough first look in r²SCAN tried the charges +4, +2 and 0. This one was taken as the lowest of those over part of the gap. It needn't be the stable one at a given Fermi level.", "definition": "The highest point of the lowest path that was found on which the guest can travel without end in at least one direction, counted from the defect's lowest form (a form is a relaxed local minimum), at a fixed charge and spin. As for diffusion in equilibrium, the path needn't pass through that form, though a guest that starts there has to get out of it first. The guest may take a host atom's site while that atom stays beside it (within 3.3 Å for the lowest form, unless the path has a lower one, and about 4.7 Å on the way, or 0.3 Å more in the larger cell). It leaves out the energy to form the defect, and any trapping at others.", "method": "Plane-wave PAW DFT in our DFT code, on the host's r²SCAN lattice, with the supercell fixed and all atoms free. Forms were relaxed from many starts and joined by climbing-image elastic bands, in r²SCAN at 420 eV, in 90 sites with one mean-value k-point. The search then went on from its low forms and hops in 240 sites with the Γ point. In all it took 138 relaxations and 103 bands in r²SCAN. r²SCAN's barrier is from single points on the deciding structures, at 520 eV with one mean-value k-point. HSE06's adds to each of those the change from r²SCAN to HSE06 in the 90-site cell, where both relaxed the forms and the bands. HSE06 had no search of its own. The barrier has no spin polarisation. Single points at 420 eV, with the searches' k-points, then tested the lowest form and the highest saddle against r²SCAN's triplet and, if that lay under 2.5 eV above, against a start with opposite spins. Warnings about magnetism can come from those. A charged cell has a uniform background, and no correction, which would nearly cancel in a barrier. There is no zero-point, thermal, spin–orbit or added dispersion term.", "known_errors": "Against measured barriers of interstitials, r²SCAN missed 13 in covalent semiconductors, mostly silicon, by 0.11 eV on average (at worst 0.75 too low); 5 of H, Li and He in TiO₂, SnO₂ and In₂O₃ by 0.42 eV on average (at worst 1.15 too low); and 10 loosely measured ones, most in nitrides, by 0.43 eV on average (at worst 1.15 too low). HSE06 did about as well. None was of a halogen or in HfO₂, ZrO₂ or Al₂O₃, and a measured barrier can include trapping or be along a harder direction. The search can miss a lower form or path. A second one, with other random starts and twice the effort, moved 3 of 97 barriers by over 0.1 eV. VASP, on the same structures, came within 0.02 eV of 18 r²SCAN barriers of closed-shell defects in hosts with a gap, on average, and 0.11 at worst.", "doubts": ["Some of these results are doubtful; see the notes after them."], "migration_barrier_eV": {"r2SCAN": 1.52, "HSE06": 1.47}, "r2SCAN_barrier_is_for_travel": "within the (0 0 1) plane", "directions": {"about": "These are r²SCAN's as relaxed, and those by extent count from form A. Directions and planes are in the conventional cell, and stand for their equivalents, which together may span more dimensions than one path does. All but the lowest had a lighter search, and so are upper bounds.", "r2SCAN_barriers_by_extent_of_travel_eV": {"within the (0 0 1) plane": 1.52, "in all three dimensions": 2.56}}, "path": {"about": "Structures and energies here are r²SCAN's as relaxed, before the final single points, and energies count from form A. A letter stands for all of a form's copies by symmetry, and a hop may be taken either way. Up to five of the lowest forms are listed, with those on the path. Other atoms than those named may lie well off their sites.", "forms": {"A": {"r2SCAN_energy_eV": 0.0, "is": "Ge 0.9 Å from a site of O. Nearest to the guest are 4 O at 1.72 to 1.77 Å."}, "B": {"r2SCAN_energy_eV": 0.15, "is": "Ge between the sites. Nearest to the guest are 4 O at 1.76 Å."}, "C": {"r2SCAN_energy_eV": 0.59, "is": "Ge between the sites. Nearest to the guest are 4 O at 1.75 to 1.76 Å."}, "D": {"r2SCAN_energy_eV": 0.59, "is": "Ge between the sites. Nearest to the guest are 5 O at 1.80 to 1.91 Å."}, "E": {"r2SCAN_energy_eV": 0.64, "is": "Ge between the sites. Nearest to the guest are 4 O at 1.76 to 1.78 Å."}}, "hops": [{"hop": 1, "between": ["A", "B"], "largest_moves": "Ge by 1.5 Å", "r2SCAN_energies_along_it_eV": [0.0, 0.11, 0.4, 1.09, 1.52, 1.4, 1.05, 0.39, 0.19, 0.15], "is_the_highest": true}], "a_sequence_of_hops_that_repeats": [1, 1], "at_the_highest_saddle": "Nearest to the guest are 4 O at 1.76 to 1.91 Å."}, "r2SCAN_as_relaxed_by_sites_in_the_supercell_eV": {"90": 1.63, "240": 1.52}, "structures": {"about": "The cells are the host's r²SCAN ones. The atoms are those within 4.5 Å of the guest, in Å from it, as r²SCAN relaxed them. The saddle needn't lie beside the lowest form.", "space_group": "P-3m1 (164)", "conventional_cell_ang": [[3.936, 0.0, 0.0], [-1.968, 3.408, 0.0], [0.0, 0.0, 6.124]], "supercell_ang": [[15.743, 0.0, 0.0], [-7.872, 13.634, 0.0], [0.0, 0.0, 18.372]], "lowest_form": ["Ge 0.00 0.00 0.00", "O 0.00 0.00 1.72", "O -1.43 -0.82 -0.64", "O 0.00 1.65 -0.64", "O 1.43 -0.82 -0.64", "La 0.00 0.00 -2.72", "La 2.17 -1.25 1.92", "La -2.18 -1.26 1.91", "La 0.00 2.51 1.92", "O 2.01 1.16 -3.11", "O 0.00 -2.32 -3.11", "O -2.01 1.16 -3.11", "O 1.87 3.40 0.89", "O 3.88 -0.08 0.89", "O 2.01 -3.32 0.89", "O -1.87 3.40 0.89", "O -2.02 -3.32 0.89", "O -3.89 -0.08 0.89", "O 2.18 1.26 3.15", "O -0.01 -2.52 3.16", "O -2.18 1.25 3.15", "La 1.94 -3.39 -1.53", "La 3.91 0.02 -1.53", "La 1.97 3.38 -1.53", "La -1.97 3.38 -1.53", "La -1.94 -3.39 -1.53", "La -3.91 0.02 -1.53"], "highest_saddle": ["Ge 0.00 0.00 0.00", "O 0.20 -0.39 1.70", "O 0.39 1.25 -1.20", "O -1.27 -1.08 -0.63", "O 1.49 -1.06 -0.53", "O -1.25 1.80 0.69", "La 0.34 -0.74 -2.64", "La 0.42 1.97 2.27", "La -1.85 -1.82 1.84", "La 2.27 -1.74 1.75", "La -1.65 2.68 -1.59", "O 2.12 2.81 0.94", "O -1.75 0.50 -3.21", "O -3.67 -0.69 0.91", "La 2.25 2.83 -1.53", "O -1.99 0.61 3.34", "La -3.65 -0.59 -1.54", "O 2.40 0.38 -3.23", "O 2.45 0.67 3.15", "O -3.64 1.68 -0.88", "La -3.58 1.60 1.58", "O 4.14 -0.65 0.87", "O 0.26 -3.04 -3.03", "O 0.23 -2.98 3.09", "O -1.73 -3.88 0.82", "La 4.14 -0.57 -1.54"]}, "notes_on_the_results": {"doubts": ["The lowest form's or the saddle's largest moves, in the smaller cell and then in HSE06, add up to over 0.8 Å, so HSE06's value is less sure."]}, "warnings_in_any_run_including_those_set_aside": {"cutoff_below_recommended": "The cutoff of 420 eV is below the recommended 500 eV.", "neb_end_point": "The first end point has a residual force of 0.642 eV/Å, so the barrier from this end point is underestimated.", "lost_moment": "An atom or the cell lost its initial magnetic moment."}, "run_times": ["a first look at one charge, with several r²SCAN relaxations side by side, in our DFT code (91 atoms): 269 s on 16 vCPUs (AMD EPYC).", "a stretch of the search, which is many r²SCAN relaxations and elastic bands, in our DFT code, 5 runs (91 to 241 atoms): 385 to 6,574 s each on 16 vCPUs (AMD EPYC).", "r²SCAN single point, in our DFT code, 2 runs (91 atoms): 38 to 64 s each on 16 vCPUs (AMD EPYC).", "r²SCAN single point, at the higher cutoff and on the finer mesh, in our DFT code, 3 runs (241 atoms): 144 to 150 s each on 16 vCPUs (AMD EPYC).", "relaxations in r²SCAN and then in HSE06, in our DFT code, 2 runs (91 atoms): 147 to 220 s each on 16 vCPUs (AMD EPYC, Intel Xeon).", "elastic bands in r²SCAN and then in HSE06, with their ends' relaxations, in our DFT code (91 atoms): 793 s on 16 vCPUs (AMD EPYC).", "HSE06 single point, in our DFT code (91 atoms): 88 s on 16 vCPUs (AMD EPYC).", "r²SCAN single points that test a closed shell against spin-polarised states, in our DFT code, 3 runs (91 to 241 atoms): 104 to 400 s each on 16 vCPUs (AMD EPYC)."]}